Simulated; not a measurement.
{"formula": "In3GaAs4", "space_group": "P-43m", "property": "point defect", "of": {"defect": "Sn on In's site"}, "method": {"name": "r²SCAN+rVV10 supercell at one k-point, searched from several starting structures in PBEsol, corrected for its size, and set against HSE06's band edges", "program": "VASP 6.6.1, with our DFT code for the band edges and the permittivity, and pydefect 0.10.1 for the correction", "known_error": "Twenty donors' levels were 0.15 eV from measured ones on average, but the seven deeper than 0.1 eV were 0.4 off and the worst 1.4; formation energies were 0.5 eV off for Schottky and Frenkel pairs, nearly all in halides, and a like calculation of neutral oxygen vacancies was 0.8 eV off."}, "caution": "Some of these results are doubtful; see the notes after them.", "values": {"host_band_gap_eV": 0.58, "stable_charges": [1, 0], "transition_levels": [{"charges": "+1/0", "above_valence_band_eV": 0.58, "below_conduction_band_eV": 0.0, "kind": "shallow donor"}], "formation_energy_with_fermi_level_at_valence_band_top_eV": {"+1": -0.51, "0": 0.07}, "formation_energy_with_fermi_level_in_mid_gap_eV": -0.22, "growth_for_these_energies": {"favours_the_defect": "most", "chemical_potentials_from_elements_at_0_K_eV": {"Sn": -0.07, "In": -0.62}, "in_equilibrium_with": ["the phases into which the crystal would decompose, in its place", "solid GaAs from the Materials Project", "solid SnAs from the Materials Project"]}}, "structure": {"cell": {"a": 5.973}, "sites": [["In", "3c", 0, 0.5, 0.5], ["Ga", "1a", 0, 0, 0], ["As", "4e", 0.2395, 0.2395, 0.2395]], "relaxed_in": "r²SCAN+rVV10", "starting_structure": "an ordered model of a disordered alloy, made by putting other elements into a structure from the Materials Project or the Crystallography Open Database and relaxing it with the learned potential PET-OMat"}, "ground_state": {"method": "r²SCAN+rVV10", "program": "our DFT code", "energy_above_hull_meV_per_atom": 15, "magnetic_order": "none"}, "notes_on_the_results": {"notes": ["Charges from +1 to −1 were calculated, in a supercell of 48 atoms whose images lie 10.3 Å apart. There, at one mean-value k-point, away from Γ, VASP relaxed eight defect structures with PBEsol, and then, with r²SCAN+rVV10, the best at each charge that the defect held. A relaxation stops, often at its first step in the second functional, once it is predicted to gain under 4 meV more in the first or 8 meV in the second, and that gain is counted. One that runs out of steps may have up to 50 meV left. The size correction (after Kumagai and Oba) uses a static permittivity of 14.5, from our DFT code's perturbation theory with r²SCAN. That functional gives this crystal a direct gap of only 0.28 eV, so the permittivity is a rough one, from a coarse k-mesh that avoids the points of high symmetry.", "Aligned by the mean electrostatic potential, HSE06's valence-band top lies 0.14 eV below r²SCAN+rVV10's, and its conduction-band bottom 0.18 eV above r²SCAN+rVV10's, whose gap is 0.26 eV with the supercell's settings. Unless it is said below, a deep level stays put while those edges move, so its depth changes by that edge's shift.", "The level (+1/0) is shallow: no deeper state of its electron was found by a search that began in PBEsol, and a hydrogen-like model with a calculated band mass of 0.052 free-electron masses binds it by under 0.01 eV.", "At a charge of +1, it has 4 As at 2.62 Å, where In had 4 As at 2.62 Å.", "These energies put the crystal 15 meV per atom above its competing phases of other formulas, which is within the functional's error, so it is taken as level with them, which narrows the chemical potentials' range or fixes them.", "With the Fermi level at the valence-band top, the formation energy is 2.58 eV at a charge of −1. By these runs that charge is never stable, and in a larger cell the defect may not keep it.", "With the Fermi level less than 0.51 eV above the valence-band top its energy is below zero, so it would form until it had pushed the Fermi level back.", "A DX centre isn't ruled out, since the search has missed that deep state of charge −1 in other such donors. With so narrow a gap in r²SCAN the bands are far from parabolic, so the band mass is rough, and so is a shallow level's depth. Only the nearest neighbours are listed, so longer bonds may be left out.", "The remaining notes are on the crystal's structure and ground state.", "In r²SCAN+rVV10, a gap as narrow as this crystal's is often half the real one, or less."]}, "run_times": {"this_property": ["Our DFT code, r²SCAN single point, 2 runs (8 atoms): 9 s (54 k-points) and 15 s (256 k-points) on 4 vCPUs (Intel Xeon).", "Our DFT code, r²SCAN single point with band energies, 4 runs (8 atoms): from 9 s (5×5×5 k-mesh, bands at 4 k-points) to 16 s (108 k-points, bands at 51 k-points) on 4 vCPUs, summing to 47 s.", "Our DFT code, HSE06 single point with band energies, 2 runs (8 atoms, 5×5×5 k-mesh): 37 s (bands at 1 k-point) and 44 s (bands at 3 k-points) on 16 vCPUs (AMD EPYC).", "Our DFT code, r²SCAN DFPT permittivity and Born charges with their ground state (8 atoms, 54 k-points): 3.3 min on 4 vCPUs (Intel Xeon).", "Our DFT code, r²SCAN DFPT Γ-point phonons with their ground state (8 atoms, 54 k-points): 17 min on 4 vCPUs (Intel Xeon).", "pydefect, finite-size charge corrections, 7 runs: 2 to 4 s each on 4 vCPUs (Intel Xeon), summing to 16 s.", "Its runs, timed or not, include those on the perfect crystal, and any on an element, but not those behind its hull of competing phases."]}}